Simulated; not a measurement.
{"formula": "Ba2PtSnO6", "space_group": "R-3m", "property": "electronic permittivity and Born charges", "method": {"name": "HSE06 perturbation theory, with the ions held, on the structure from r²SCAN", "program": "dft", "known_error": "In our tests of HSE06 on 19 crystals without moments, the electronic permittivity was typically 2% from the measured one, and at worst 35% too low."}, "notes": ["The indices and the reflectance, at normal incidence, hold well below the gap and above the vibrations, and the polarisability is by Clausius and Mossotti's relation. A single permittivity is a mean over directions, and the single index and the reflectance follow from the mean electronic permittivity. The principal indices are listed lowest first, and the birefringence is their spread.", "Tensors have x along a and y in the plane of a and b, and a Born tensor is that of the atom at its site's listed position, with a row for each direction of the field. An element's sites are numbered in the structure's order.", "The values leave out spin–orbit coupling.", "The remaining notes are on the crystal's structure and ground state.", "In our tests on compounds of Rh, Ir, Pd, Pt or Au with oxygen or a halogen, the gap in r²SCAN was typically 30 to 50% narrower than HSE06's, which may itself be too wide."], "caution": "Some of these results are doubtful; see the notes after them.", "values": {"electronic_permittivity": 4.67, "refractive_index": 2.16, "principal_refractive_indices": [2.11, 2.11, 2.262], "birefringence": 0.152, "reflectance_below_the_gap": 0.135, "electronic_polarisability_Å3_per_formula_unit": 19.2, "electronic_permittivity_tensor": [[4.45, 0, 0], [0, 4.45, 0], [0, 0, 5.12]], "born_charges_e": [{"site": "Ba1", "mean": 2.8, "tensor": [[2.9, 0, 0], [0, 2.9, 0], [0, 0, 2.6]]}, {"site": "Ba2", "mean": 2.96, "tensor": [[3.04, 0, 0], [0, 3.04, 0], [0, 0, 2.79]]}, {"site": "Pt1", "mean": 3.68, "tensor": [[3.75, 0, 0], [0, 3.75, 0], [0, 0, 3.52]]}, {"site": "Pt2", "mean": 2.2, "tensor": [[1.66, 0, 0], [0, 1.66, 0], [0, 0, 3.28]]}, {"site": "Sn", "mean": 4.61, "tensor": [[4.18, 0, 0], [0, 4.18, 0], [0, 0, 5.46]]}, {"site": "O1", "mean": -1.99, "tensor": [[-1.91, 0.23, 0.53], [0.23, -1.65, -0.31], [0.44, -0.25, -2.42]]}, {"site": "O2", "mean": -2.44, "tensor": [[-2.99, 0.86, -1.19], [0.86, -2.0, 0.69], [-1.22, 0.71, -2.33]]}]}, "structure": {"cell": {"a": 5.838, "c": 29.654}, "sites": [["Ba", "6c", 0, 0, 0.1282], ["Ba", "6c", 0, 0, 0.2862], ["Pt", "3a", 0, 0, 0], ["Pt", "3b", 0, 0, 0.5], ["Sn", "6c", 0, 0, 0.4071], ["O", "18h", 0.1526, 0.8474, 0.4555], ["O", "18h", 0.1606, 0.8394, 0.0402]], "relaxed_in": "r²SCAN", "starting_structure": "a calculated one from the Alexandria database"}, "ground_state": {"method": "r²SCAN", "program": "dft", "energy_above_hull_meV_per_atom": 64, "magnetic_order": "none"}, "notes_on_the_results": {"notes": ["The structure's stability wasn't tested in HSE06. In r²SCAN a vibration at Γ is imaginary, at 117i cm⁻¹."]}, "run_times": {"this_property": ["HSE06 single point (20 atoms, 25 k-points): 8 s on 16 vCPUs (AMD EPYC).", "HSE06 DFPT permittivity and Born charges with their ground state (20 atoms, 25 k-points, further k-points of its own for the field's response): 40 s on 32 vCPUs (AMD EPYC).", "Together these used 23 vCPU-minutes."]}}